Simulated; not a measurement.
{"formula": "Ca2(SO3)2·H2O", "space_group": "Pbcn", "property": "dielectric response", "method": {"name": "r²SCAN perturbation theory, at 0 K", "program": "dft"}, "notes": ["Harmonic stretches of bonds to H lie several per cent above the real ones.", "Any group that turns in the real crystal, and would add to the static permittivity, is held here in one orientation.", "The indices and the reflectance, at normal incidence, hold well below the gap and above the vibrations, and the polarisability is by Clausius and Mossotti's relation. A single permittivity is a mean over directions, and the single index and the reflectance follow from the mean electronic permittivity. The principal indices are listed lowest first, and the birefringence is their spread.", "Tensors have x along a and y in the plane of a and b, and a Born tensor is that of the atom at its site's listed position, with a row for each direction of the field. An element's sites are numbered in the structure's order.", "The listed frequencies are harmonic, at Γ and transverse, with each degenerate set given once. Stability away from Γ wasn't calculated.", "The remaining notes are on the crystal's structure and ground state.", "The gap in r²SCAN is typically 20 to 30% too narrow, by our tests."], "structure": {"cell": {"a": 10.741, "b": 6.376, "c": 9.866}, "sites": [["Ca", "8d", 0.1442, 0.0204, 0.1295], ["H", "8d", 0.0463, 0.3576, 0.309], ["S", "8d", 0.1302, 0.3347, 0.8818], ["O", "4c", 0, 0.2612, 0.25], ["O", "8d", 0.0506, 0.1377, 0.9022], ["O", "8d", 0.2105, 0.283, 0.7587], ["O", "8d", 0.2164, 0.327, 0.0043]], "relaxed_in": "r²SCAN", "starting_structure": "a measured one from the Crystallography Open Database"}, "values": {"static_permittivity": 7.04, "electronic_permittivity": 2.68, "ionic_permittivity": 4.36, "refractive_index": 1.64, "principal_refractive_indices": [1.624, 1.627, 1.66], "birefringence": 0.036, "reflectance_below_the_gap": 0.058, "electronic_polarisability_Å3_per_formula_unit": 14.5, "static_permittivity_tensor": [[5.89, 0, 0], [0, 5.86, 0], [0, 0, 9.37]], "electronic_permittivity_tensor": [[2.64, 0, 0], [0, 2.65, 0], [0, 0, 2.76]], "born_charges_e": [{"site": "Ca", "mean": 2.51, "tensor": [[2.47, 0.07, -0.03], [0.05, 2.44, -0.08], [-0.05, -0.14, 2.62]]}, {"site": "H", "mean": 0.6, "tensor": [[0.53, 0.26, 0.19], [0.31, 0.81, 0.35], [0.16, 0.25, 0.48]]}, {"site": "S", "mean": 2.34, "tensor": [[2.39, 0.62, -0.1], [0.58, 1.73, 0.15], [-0.05, 0.09, 2.9]]}, {"site": "O1", "mean": -1.25, "tensor": [[-1.2, 0, -0.16], [0, -1.48, 0], [-0.09, 0, -1.08]]}, {"site": "O2", "mean": -1.61, "tensor": [[-1.7, -1.08, 0.07], [-0.62, -1.97, 0.2], [0.01, 0.26, -1.17]]}, {"site": "O3", "mean": -1.59, "tensor": [[-1.5, 0.11, 0.71], [-0.08, -1.16, -0.06], [0.93, -0.48, -2.12]]}, {"site": "O4", "mean": -1.62, "tensor": [[-1.57, -0.08, -0.8], [-0.32, -1.12, -0.16], [-1.02, 0.24, -2.18]]}], "infrared_active_frequencies_cm-1": [59, 73, 86, 94, 109, 117, 124, 125, 143, 151, 152, 173, 184, 187, 191, 193, 203, 206, 212, 221, 229, 240, 261, 263, 267, 270, 283, 285, 311, 475, 483, 483, 492, 508, 526, 527, 531, 642, 647, 653, 679, 769, 774, 928, 933, 952, 971, 972, 979, 986, 1008, 1063, 1641, 3414, 3417, 3424], "permittivity_that_each_adds": [0.4, 0.25, 0.09, 0.12, 0.01, 0.0, 0.03, 0.08, 0.02, 0.11, 0.0, 0.11, 0.26, 0.15, 0.05, 0.1, 0.13, 0.01, 0.01, 0.07, 0.81, 0.01, 0.02, 0.06, 0.0, 0.02, 0.47, 0.33, 0.02, 0.04, 0.01, 0.0, 0.02, 0.0, 0.0, 0.0, 0.0, 0.04, 0.0, 0.01, 0.0, 0.03, 0.01, 0.13, 0.05, 0.13, 0.06, 0.01, 0.03, 0.01, 0.0, 0.0, 0.01, 0.01, 0.01, 0.0], "other_optical_frequencies_cm-1": [48, 68, 76, 77, 82, 88, 92, 98, 102, 104, 109, 116, 124, 127, 130, 138, 143, 143, 144, 149, 161, 165, 170, 175, 178, 179, 186, 194, 203, 207, 207, 213, 217, 220, 222, 223, 230, 233, 240, 240, 246, 259, 260, 263, 267, 268, 273, 280, 281, 310, 314, 326, 476, 481, 487, 488, 496, 500, 520, 520, 523, 525, 536, 538, 643, 647, 651, 652, 656, 672, 676, 681, 763, 773, 943, 949, 950, 951, 957, 966, 975, 976, 981, 983, 995, 998, 1001, 1018, 1064, 1640, 1644, 1646, 3414, 3415, 3418, 3418, 3425], "highest_polar_longitudinal_frequency_cm-1": 3441}, "ground_state": {"method": "r²SCAN", "program": "dft", "energy_above_hull_meV_per_atom": 62, "magnetic_order": "none"}, "notes_on_the_results": {"notes": ["Of the 4.36 that the ions add to the mean permittivity, 0.81 comes from the vibration at 229 cm⁻¹ (kinetic energy 50% Ca, 38% O and 12% S), 0.47 from that at 283 cm⁻¹ (48% Ca, 41% O and 11% S) and 0.40 from that at 59 cm⁻¹ (71% O and 22% Ca). The polar vibrations' mean frequency, weighted by what each adds and taken over inverse squares, is 130 cm⁻¹.", "The lowest optical vibration's kinetic energy is 72% O and 16% S, and the highest one's 92% H.", "The structure's symmetry forbids piezoelectricity."], "on_the_method": {"known_error": "In our tests against measurements, in r²SCAN, electronic permittivities of main-group and closed-shell compounds were typically 4% too high (65 crystals), and static ones under 20 were 4% off (85, mostly measured at room temperature), but no tested crystal was molecular or hydrogen-bonded."}}, "run_times": {"this_property": ["r²SCAN DFPT Γ-point phonons, permittivity and Born charges with their ground state (52 atoms, 16 k-points, further k-points of its own for the field's response): 4.0 min on 16 vCPUs (Intel Xeon)."]}}